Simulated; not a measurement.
{"formula": "MgIn2Se4", "space_group": "Fd-3m", "property": "spin–orbit splittings at the band edges", "method": {"name": "r²SCAN with spin–orbit coupling", "program": "dft", "known_error": "In our tests on 11 semiconductors with no atom heavier than tellurium, r²SCAN's split-off energies were typically 5% under the measured ones (in Carrier and Wei, arXiv:cond-mat/0403409), while its gaps are usually too narrow, and its spin splittings have had only one test against measurement (Sakano et al., arXiv:1205.3005)."}, "notes": ["The bands, and so the gap, were made self-consistent with spin–orbit coupling, with no atom moved.", "The crystal has an inversion, which with time reversal keeps every level twofold, so no band's spins are split.", "The remaining notes are on the crystal's structure and ground state.", "The gap in r²SCAN+rVV10 is typically 20 to 30% too narrow, by our tests."], "caution": "The crystal's structure or ground state is in some doubt; see the notes after the results.", "structure": {"origin_choice": 2, "cell": {"a": 11.287}, "sites": [["Mg", "8a", 0.125, 0.125, 0.125], ["In", "16d", 0.5, 0.5, 0.5], ["Se", "32e", 0.257, 0.257, 0.257]], "relaxed_in": "r²SCAN+rVV10", "starting_structure": "a calculated one from the Alexandria database"}, "values": {"r²SCAN_gap_without_the_coupling_eV": 1.55, "r²SCAN_gap_with_the_coupling_eV": 1.43, "valence_top_at": "Γ", "conduction_bottom_at": "Γ", "valence_spin_splitting_meV": 0, "valence_spin_splitting_coefficient_α_eV_Å": 0, "conduction_spin_splitting_meV": 0, "conduction_spin_splitting_coefficient_α_eV_Å": 0}, "ground_state": {"method": "r²SCAN+rVV10", "program": "dft", "energy_above_hull_meV_per_atom": 10, "magnetic_order": "none"}, "notes_on_the_results": {"notes": ["Without the coupling, the valence edge at Γ is a threefold level. With it, the second pair of levels there lies under 1 meV lower than the first, and the third 226 meV lower. The closest fit to one threefold level has a split-off energy of 226 meV. That doesn't count as a value, since without the coupling another level lies only 180 meV beyond it, and may be among those pairs.", "Without the coupling, the conduction edge isn't a threefold level that lies clear of the other bands, so it gets no split-off energy.", "The remaining notes are on the crystal's structure and ground state.", "The crystal lies 10 meV per atom above another structure of this formula, one from the Materials Project in space group P-1."]}, "run_times": {"this_property": ["r²SCAN single point, 2 runs (14 atoms): 6 s (3×3×3 k-mesh) and 7 s (5×5×5 k-mesh) on 4 vCPUs (AMD EPYC).", "r²SCAN single point with band energies, 2 runs (14 atoms, 3×3×3 k-mesh): 6 s (bands at 9 k-points) and 9 s (bands at 20 k-points) on 4 vCPUs (AMD EPYC).", "r²SCAN+SOC single point with band energies (14 atoms, 3×3×3 k-mesh, with a search for the band edges over many further k-points): 11 s on 16 vCPUs (AMD EPYC).", "Together these used 4.8 vCPU-minutes."]}}